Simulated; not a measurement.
{"step": "HCOOH* → HCOO* + H*", "covered_by": "acac*, 3 in the cell, or 1.7 a nm²", "abbreviations": {"acac": "acetylacetonate, C5H7O2"}, "face": "Rh(211)", "about": "Part of a network of reactions for the thermal atomic layer deposition of Rh on itself. The slab was cut from the crystal at rev-vdW-DF2's lattice (a = 3.811 Å), and is 8.4 Å thick, with its lowest 50% of atoms held. It has (111) terraces three atoms wide, between (100) steps. In rev-vdW-DF2's tests of this slab with Cl, CO and an adatom, a finer k-mesh than the energies' moved an energy of adsorption by up to 0.02 eV (1.3%), a wider cell (where the site was the same) by 0.006 eV (0.4%), and more held layers by 0.03 eV (1.7%), where the percentages are of those energies' mean size. The clean slab has no moment in rev-vdW-DF2, but r²SCAN+rVV10 has a magnetic state that is 2 meV an atom lower, which isn't used.", "method": "Plane-wave PAW DFT in our DFT code. rev-vdW-DF2 made the structures and vibrations, from starts that learned potentials proposed, and r²SCAN+rVV10, optB88-vdW and RPBE are single points on those structures. optB88-vdW is close kin to rev-vdW-DF2, so their agreement shows little. RPBE has no dispersion, so it binds large fragments too weakly, to the slab and to each other. A star marks what is adsorbed. Energies are electronic, with no zero-point energy unless they say so. PET-MAD ran with D3 dispersion. The slab is Rh120, with its lowest 60 atoms held, in a cell of 1.78 nm² by 25 Å, with a dipole correction. Its k-mesh is 2×2 shifted for structures and 2×2 shifted for energies, which are extrapolated from a Gaussian smearing of 0.2 eV. Each energy had a search for lower electronic states. rev-vdW-DF2's also tested for a magnet, and the other methods have spin only where it found one. In a bond or a structure the slab's atoms are marked (s) and the layer's (l), and z is from the slab's highest atom under the layer alone. Atoms count as bonded within 1.22 times the sum of their covalent radii plus 0.1 Å, and hollows of different stacking aren't told apart. Wavenumbers are with the slab held still, so by the reduced mass the stretch of a bond to one of its atoms is too low, by up to about half where that atom is much the lighter. The layer is held still too, so the stretch of a heavy atom's bond to one of its light atoms can be several times too low. The layer's copies are spectators, and whatever the equation names is added to them. Every structure has that same count, which stay whole on the slab but are arranged anew, and its energy is taken against the layer alone, as its own search arranged it, which needn't be the lowest way. What is added can squeeze the spectators into the rest of a small cell, which can cost more than on a wide face at this coverage. Only a metal atom that is added, bare or in a complex, may bond to spectators, and not if one of its ligands is their like. Any other bond to one counts as another species, and so as another step. Whether such a layer would form, or last at a process's temperature, isn't tested here. Each reactant and product is at its lowest found, in a cell of its own with the whole layer.", "the_layer_alone_in_rev-vdW-DF2": {"copies_by_their_bonds": {"C to 1 Rh (×2); O to 1 Rh (×2)": 2, "C to 1 Rh (×3); O to 1 Rh (×2)": 1}}, "search": "The learned potential PET-MAD began 18 scans and 40 guesses with the bonds half made, tried tops in 64 further arrangements of the spectators, and refined the lowest. DFT tried 3 of its lowest paths, and a lower one may exist. Moves between sites, of the spectators too, are taken to be faster than the step.", "known_errors": ["Against 15 barriers of small molecules on Ru, Rh, Ir and NiAl, derived from measurements (three are those of functionals that match molecular beams, one of them RPBE), the mean absolute error was 0.41 eV (46% of the mean size) in rev-vdW-DF2, 0.50 (55%) in r²SCAN+rVV10, 0.35 (39%) in optB88-vdW and 0.16 (18%) in RPBE. On average rev-vdW-DF2 put the 7 from the gas 0.56 eV (77%) too low, the 5 splittings on the surface 0.29 eV (31%) too low and the 3 recombinations 0.28 eV (22%) too high. In rev-vdW-DF2, 29 differences between them of over 0.2 eV (0.87 on average) were 58% off, and 86% had the right sign. So rev-vdW-DF2 missed our pass mark (0.2 eV and 25%, with differences under 50% off and 85% right in sign). RPBE met it. Trends between faces are barely tested. No measured case had a halogen, a precursor or a large ligand, or was on Mo or a silicide.", "That check is of clean faces. Among spectators only two values were checked, water's binding among O on Ru and CO's barrier to burning among O on Rh (with 0.44 of a layer, against the measured 0.5), and the mean absolute error was 0.18 eV (20% of the mean size) in rev-vdW-DF2, 0.33 (37%) in r²SCAN+rVV10, 0.18 (21%) in optB88-vdW and 0.27 (30%) in RPBE. These are too few for a pass.", "A lower arrangement may exist. A fragment that is no step's reactant has seldom had such a start.", "Of 161 random states and tops on covered faces, a search twice as long from another seed found one lower by over 0.1 eV for 29 (18%), by 1.12 eV at most, and only a higher one for 25. It found one for 1 of the 2 that had none.", "In 14 random cases with no spin in the narrower cells, VASP's r²SCAN+rVV10 gave the saddles' heights over their two ends within 0.008 eV of this program's on average (1.0% of their mean size), and 0.04 eV at worst."], "outcome": "The top is a saddle that was converged on DFT's forces, with a negative curvature along its mode. DFT relaxations from its two sides gave the structures before and after it. Those could stop at 0.05 eV/Å, so either may be a shelf and no true minimum.", "top_above_the_reactants_eV": {"covered": {"r²SCAN+rVV10": 0.31, "optB88-vdW": 0.3}, "clean": {"rev-vdW-DF2": 0.37, "r²SCAN+rVV10": 0.32, "optB88-vdW": 0.38, "RPBE": 0.57}}, "top_above_the_free_molecule_eV": {"covered": {"rev-vdW-DF2": -0.65, "r²SCAN+rVV10": -0.84, "optB88-vdW": -0.71, "RPBE": 0.11, "range": "0.95 eV, 165% of their mean size (0.19 eV without RPBE)", "signs": "differ, but only by RPBE's"}, "clean": {"rev-vdW-DF2": -0.63, "optB88-vdW": -0.65, "RPBE": 0.19}}, "top_above_the_products_eV": {"covered": {"rev-vdW-DF2": 1.18, "r²SCAN+rVV10": 1.32, "optB88-vdW": 1.18, "RPBE": 1.16, "range": "0.16 eV, 13% of their mean size (0.14 eV without RPBE)"}, "clean": {"rev-vdW-DF2": 1.2, "r²SCAN+rVV10": 1.29, "optB88-vdW": 1.21, "RPBE": 1.32}}, "reaction_energy_eV": {"covered": {"rev-vdW-DF2": -0.89, "r²SCAN+rVV10": -1.01, "optB88-vdW": -0.88, "signs": "agree"}, "clean": {"rev-vdW-DF2": -0.83, "r²SCAN+rVV10": -0.97, "optB88-vdW": -0.83, "RPBE": -0.75}}, "rise_of_the_top_from_the_clean_face_eV": {"rev-vdW-DF2": -0.03, "r²SCAN+rVV10": 0.04, "optB88-vdW": -0.06, "RPBE": -0.08, "range": "0.12 eV, of values near zero (0.10 eV without RPBE)", "signs": "differ"}, "rates": {"about": "By transition-state theory, at kT/h over the highest in free energy of the top and the two sides, with no tunnelling, diffusion or count of equivalent paths. Where two fragments meet, a constant is per site, and is to be multiplied by both coverages. The adsorbate's atoms vibrate harmonically on a rigid slab, with imaginary modes and those under 50 cm⁻¹ raised to that, which understates the entropy of what is loosely bound. They leave out the layer's own vibrations and the entropy of its arrangements.", "°C": [200, 300, 400], "forward": {"rev-vdW-DF2_zero_point_change_to_the_top_eV": -0.19, "rev-vdW-DF2_prefactor_over_the_top_at_300_°C_per_s": "4.1e+12", "log10_rate_constant_per_s": {"rev-vdW-DF2": [11.5, 11.7, 11.9], "r²SCAN+rVV10": [11.2, 11.5, 11.7], "optB88-vdW": [11.4, 11.7, 11.9], "RPBE": [11.4, 11.7, 11.9], "range": [0.3, 0.2, 0.2], "range_without_RPBE": [0.3, 0.2, 0.2]}}, "backward": {"rev-vdW-DF2_zero_point_change_to_the_top_eV": -0.08, "rev-vdW-DF2_prefactor_over_the_top_at_300_°C_per_s": "1.5e+13", "log10_rate_constant_per_s": {"rev-vdW-DF2": [1.3, 3.4, 4.9], "r²SCAN+rVV10": [-0.2, 2.2, 3.9], "optB88-vdW": [1.3, 3.5, 4.9], "RPBE": [1.5, 3.6, 5.1], "range": [1.7, 1.4, 1.2], "range_without_RPBE": [1.5, 1.3, 1.0]}}, "from_the_gas": {"about": "Of an ideal gas that is trapped at every collision, and then either leaves or takes this step, on 15 sites a nm². It assumes a free way to where the path begins, which may be a ready hole in the layer, so the real chance may be orders of magnitude lower.", "collisions_per_site_and_s_at_10_Pa": [12000.0, 11000.0, 10000.0], "log10_chance_per_collision_if_the_way_in_is_free": {"rev-vdW-DF2": [0.0, 0.0, 0.0], "r²SCAN+rVV10": [0.0, 0.0, 0.0], "optB88-vdW": [0.0, 0.0, 0.0], "RPBE": [-3.3, -3.3, -3.2], "range": [3.3, 3.3, 3.2], "range_without_RPBE": [0.0, 0.0, 0.0]}}}, "in_rev-vdW-DF2": {"apart": {"HCOOH*": "O to 1 Rh", "H*": "H to 2 Rh", "HCOO*": "O to 1 Rh (×2)"}, "along_the_path": {"before": {"eV_against_the_top_on_the_structures_mesh": -0.36, "parting_O4–H5_Å": 1.02, "bonded": "O to 1 Rh"}, "top": {"eV_against_the_top_on_the_structures_mesh": 0.0, "parting_O4–H5_Å": 1.53, "bonded": "O to 1 Rh; H to 1 Rh"}, "after": {"eV_against_the_top_on_the_structures_mesh": -0.45, "parting_O4–H5_Å": 2.85, "bonded": "O to 2 Rh; H to 3 Rh"}}, "at_the_top": {"bonds_to_the_slab_Å": {"O1–Rh(s)": [2.06], "H5–Rh(s)": [1.7]}, "own_bonds_Å": {"O1–C2": 1.27, "C2–H3": 1.11, "C2–O4": 1.25}, "bader_charge_e": -0.37, "bader_charges_e": {"O1": -1.08, "C2": 1.59, "H3": 0.06, "O4": -1.11, "H5": 0.18}, "work_function_eV": {"the_layer_alone": 4.52, "with_it": 4.45}, "wavenumbers_cm-1": "241i 52 69 80 263 322 521 560 696 764 970 1286 1320 1564 2884", "to_the_nearest_spectators_Å": ["O4–H(l) 2.62", "O4–H(l) 2.99", "O1–O(l) 3.47"], "structure_Å": "O1 0.00 0.00 1.98; C2 1.15 0.31 2.44; H3 1.20 0.29 3.55; O4 2.19 0.62 1.82; H5 2.01 0.57 0.29; Rh(s) -0.39 0.01 -0.04; Rh(s) 1.80 0.48 -1.39; H(l) 3.02 2.45 3.49; H(l) 4.78 -0.71 2.51; O(l) -0.94 3.33 1.92"}}, "notes": ["Some of the clean face's values are from a cell of another width."], "doubts": ["The barrier to getting through the layer from the gas has no estimate here, and may be what limits this step."], "run_times": ["a search for a fragment's layers with the learned potential PET-MAD (260 atoms): 11,988 s on 16 vCPUs (AMD EPYC).", "anneals by molecular dynamics, and relaxations with a learned potential, and not DFT (162 atoms): 139 s on one shared H100.", "relaxations with a learned potential, and not DFT (162 atoms): 3 s on one shared H100.", "rev-vdW-DF2 relaxation of a slab in our DFT code, 4 runs (162 atoms): 449 to 1,946 s each on 16 vCPUs (AMD EPYC).", "rev-vdW-DF2 single point on a slab in our DFT code, with a search for lower electronic states, 4 runs (162 to 167 atoms): 250 to 723 s each on 16 vCPUs (AMD EPYC, Intel Xeon).", "a search for a fragment's poses with the learned potential PET-MAD (125 atoms): 779 s on 16 vCPUs (AMD EPYC).", "a search for a step's saddles with the learned potential PET-MAD, 2 runs (125 to 167 atoms): 1,305 to 1,520 s each on 16 vCPUs (AMD EPYC, Intel Xeon).", "a search for a fragment's poses among spectators with the learned potential PET-MAD (167 atoms): 983 s on 16 vCPUs (AMD EPYC).", "rev-vdW-DF2 search for a saddle and its ends in our DFT code, with the learned potential PET-MAD choosing the steps (167 atoms): 2,919 s on 16 vCPUs (AMD EPYC).", "r²SCAN+rVV10 single point on a slab in our DFT code, with a search for lower electronic states, 2 runs (162 to 167 atoms): 273 to 286 s each on 16 vCPUs (AMD EPYC).", "optB88-vdW single point on a slab in our DFT code, with a search for lower electronic states, 2 runs (162 to 167 atoms): 106 to 147 s each on 16 vCPUs (AMD EPYC, Intel Xeon).", "RPBE single point on a slab in our DFT code, with a search for lower electronic states, 2 runs (162 to 167 atoms): 111 to 128 s each on 16 vCPUs (Intel Xeon).", "rev-vdW-DF2 force constants of an adsorbate by finite differences in our DFT code (167 atoms): 2,169 s on 16 vCPUs (Intel Xeon)."]}